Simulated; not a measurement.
{"formula": "Au4InSb", "space_group": "P2/c", "property": "Mössbauer parameters", "of": {"nucleus": "197Au"}, "method": {"name": "r²SCAN", "program": "dft", "known_error": "Those of linear gold(I) were 11 to 38% too small, and those of square-planar gold(III) up to 1.9 mm/s off, most of all where the measured one is near zero."}, "notes": ["Spin–orbit coupling is left out, which can move the gradients at and beside Au, In and Sb. In our tests it moved some heavy elements' by next to nothing, and Bi's in Bi₂Se₃ by over half."], "values": {"sites": {"Au1": {"isomer_shift_mm_per_s": null, "quadrupole_splitting_mm_per_s": 1.35, "Vzz_1e21_V_per_m2": 12.7, "asymmetry": 0.2, "Vzz_axis": "at 89° to its shortest bond (to Au)"}, "Au2": {"isomer_shift_mm_per_s": null, "quadrupole_splitting_mm_per_s": 1.58, "Vzz_1e21_V_per_m2": 14.3, "asymmetry": 0.51, "Vzz_axis": "at 85° to its shortest bond (to In)"}}}, "structure": {"cell": {"a": 7.04, "b": 6.63, "c": 5.627, "beta": 101.94}, "sites": [["Au", "4g", 0.1816, 0.0471, 0.4512], ["Au", "4g", 0.3081, 0.4674, 0.5523], ["In", "2e", 0, 0.6713, 0.25], ["Sb", "2f", 0.5, 0.1697, 0.25]], "relaxed_in": "r²SCAN", "starting_structure": "a calculated one from the Alexandria database"}, "ground_state": {"method": "r²SCAN", "program": "dft", "energy_above_hull_meV_per_atom": 60, "magnetic_order": "none"}, "notes_on_the_results": {"notes": ["The parameters are for atoms at rest. Velocities are for the γ ray of 77.3 keV. The splitting has the sign of eQVzz, for the ground level's tabulated quadrupole moment Q of +547 mb (Stone, IAEA, INDC(NDS)-0833, 2021). A site's number counts its element's sites in the structure's order.", "At Au1 the isomer shift comes out as +1.06 mm/s.", "At Au2 the isomer shift comes out as +1.84 mm/s.", "By Löwdin's projections in the DFT code, Au1's d orbitals hold 9.71 electrons, and dxy + dx²−y² − (dxz + dyz)/2 − dz² is −0.02, with z along the axis of Vzz; Au2's d orbitals hold 9.70 electrons, and dxy + dx²−y² − (dxz + dyz)/2 − dz² is −0.02, with z along the axis of Vzz. These counts move charge from anions to cations, so they compare only between sites with like neighbours, and to about 0.03 electron. A positive imbalance makes Vzz more positive, but uneven p orbitals, which aren't counted, often outweigh it.", "The isomer shift is against a source in Pt, from the density at the nucleus by a straight line that is fitted to the measured shifts of 12 sites. It misses those by nearly a fifth of their range, so the shift isn't given as a value."]}, "run_times": {"this_property": ["r²SCAN single point with electric field gradients (12 atoms, 720 k-points): 26 s on 16 vCPUs (Intel Xeon).", "r²SCAN single point with electric field gradients on a coarser k-mesh as a check (12 atoms, 350 k-points): 1.9 min on 4 vCPUs (Intel Xeon).", "r²SCAN single point (12 atoms, 350 k-points): 31 s on 16 vCPUs (Intel Xeon).", "Together these used 23 vCPU-minutes."]}}